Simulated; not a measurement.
{"material": "amorphous Ni₆₁Pt₂₂B₁₇", "nominal_atomic_percent": {"B": 17.0, "Ni": 61.0, "Pt": 22.0}, "how_its_cells_were_made": "The learned potential PET-MAD-S 1.6 cooled 6 melts of about 100 atoms (starting temperature 3500 to 3900 K) at 97 to 110 K/ps, with its pressure corrected to DFT's, to 45% of their starting temperature, and then to 300 K in a few ps. VASP, in r²SCAN at one k-point, without spin, then relaxed each glass's atoms and volume at 0 K. So fast a quench leaves more disorder than a real glass has, and the composition may really crystallise or unmix.", "cell": "Number 4 of 6. One cell's values scatter about the glass's.", "atoms_in_the_cell": {"B": 16, "Ni": 60, "Pt": 22}, "structure": {"method": "A learned potential's quench, relaxed in r²SCAN by VASP.", "cubic_cell_side_angstrom": 10.286, "positions_angstrom": {"B": [[8.49, 1.75, 7.5], [0.53, 1.63, 0.04], [3.58, 0.25, 7.75], [3.99, 2.8, 1.15], [5.38, 5.01, 4.92], [4.85, 9.9, 0.42], [6.7, 7.57, 5.73], [0.18, 3.55, 3.48], [8.53, 7.69, 8.5], [9.76, 0.33, 4.44], [8.8, 5.41, 6.3], [3.04, 7.72, 5.99], [10.29, 6.64, 1.09], [6.65, 4.97, 1.02], [3.36, 7.91, 3.11], [6.5, 4.31, 8.21]], "Ni": [[4.92, 3.1, 2.98], [2.29, 1.57, 1.11], [4.57, 4.83, 1.3], [0.68, 5.48, 2.65], [9.64, 0.94, 8.85], [2.66, 1.14, 6.06], [2.06, 5.65, 8.53], [2.88, 3.57, 9.97], [8.56, 9.66, 3.07], [4.27, 2.08, 7.58], [5.94, 5.96, 6.72], [9.94, 6.04, 4.82], [3.69, 3.25, 5.08], [3.31, 9.39, 9.5], [0.43, 3.39, 9.19], [6.74, 0.95, 3.27], [2.18, 9.25, 7.21], [4.34, 9.48, 6.11], [9.43, 3.72, 5.15], [1.23, 5.17, 0.39], [7.85, 3.69, 6.8], [3.51, 5.58, 6.09], [6.7, 7.85, 7.86], [7.22, 7.05, 1.13], [6.26, 5.37, 2.93], [7.46, 5.74, 4.93], [4.85, 9.5, 3.55], [10.05, 6.47, 9.14], [5.59, 3.38, 10.07], [9.12, 7.03, 2.75], [5.47, 8.14, 10.07], [0.19, 0.14, 6.38], [3.13, 9.37, 1.68], [8.63, 7.47, 6.42], [0.05, 4.82, 7.26], [9.07, 1.98, 3.3], [5.55, 3.66, 6.37], [0.78, 1.89, 4.72], [8.09, 5.7, 8.14], [4.93, 7.34, 2.1], [5.12, 1.36, 5.09], [8.45, 1.36, 5.51], [4.79, 1.0, 1.84], [10.26, 2.42, 6.99], [1.01, 9.99, 0.21], [6.59, 1.57, 7.03], [8.17, 9.97, 7.42], [2.14, 6.8, 4.31], [8.73, 4.63, 3.06], [7.74, 9.1, 9.69], [2.77, 6.39, 1.91], [4.74, 7.24, 4.85], [6.18, 5.82, 9.62], [3.92, 5.24, 3.66], [4.12, 1.39, 9.84], [2.54, 3.76, 2.27], [1.05, 8.02, 2.39], [3.83, 6.43, 10.09], [6.47, 9.38, 1.64], [9.48, 8.42, 0.77]], "Pt": [[8.96, 0.74, 0.98], [1.59, 4.39, 4.75], [2.25, 3.55, 7.19], [7.26, 3.02, 1.68], [10.25, 8.86, 8.41], [3.07, 1.4, 3.54], [6.56, 1.01, 0.03], [4.08, 7.48, 7.82], [2.46, 9.27, 4.46], [10.15, 8.54, 4.67], [6.92, 7.82, 3.56], [1.13, 7.05, 6.66], [6.73, 9.67, 5.43], [1.87, 1.25, 8.6], [8.75, 5.12, 0.49], [1.71, 7.62, 10.22], [4.4, 4.67, 8.32], [7.98, 3.01, 9.17], [0.74, 0.24, 2.69], [6.97, 3.22, 4.42], [5.54, 10.01, 8.26], [0.14, 3.13, 1.44]]}}, "density": {"method": "The volume that VASP's r²SCAN gave after the learned potential's quench.", "known_error": "Against 31 measured amorphous metals it was 3% high on average, and its root-mean-square error in a change was 9%.", "g_per_cm3": 12.2}, "resistivity": {"method": "Calculated by the Kubo–Greenwood formula, in r²SCAN without spin, by our plane-wave PAW DFT code, at 500 eV on a shifted 3×3×3 mesh. The formula's delta function is broadened to a half-width of 0.1 eV at 1/e of its height. The conductivity is averaged over the axes. The structure is VASP's relaxed one, with no thermal motion, so the temperature enters only by the Fermi function. Spin–orbit coupling, localisation beyond the cell, and a real sample's impurities, voids and surfaces are left out.", "known_error": "It narrowly missed our bar on 93 measured amorphous metals with under 40% of Mn, Fe and Co. It was about 10% low on average, and the root-mean-square error of the logarithm was 26% (32% among films), against 53% for one constant. By a split made afterwards, the 71 that are based on transition metals give 21% against 28%, with 83% of clearly different pairs in the right order, where our bar is 85%. All ten that measure over 300 µΩ cm came out at 0.4 to 0.7 of that. Only one of the 93 held nitrogen, and none was a boride or phosphide of an early transition metal.", "cautions": ["Some of these results are doubtful; see the notes after them."], "at_300_k_microohm_cm": 91.9, "at_other_broadenings_microohm_cm": {"0.05 eV": 92.8, "0.2 eV": 96.7, "0.4 eV": 105.0}, "notes_on_the_results": {"cautions": ["In this cell, the program found no broadening at which the conductivity is level at 300 K.", "Among the 16 checked alloys that were calculated at under 100 µΩ cm, one constant did nearly as well as this method (27% against 24%), and so good a conductor can need a larger cell."]}}, "density_of_states": {"method": "Our sums over the same levels, in r²SCAN without spin, by our plane-wave PAW DFT code, each broadened by exp(−x²/s²) with s = 0.15 eV, and counting both spins.", "known_error": "It wasn't checked against measurements. A measured Sommerfeld coefficient is larger than the bare one, by the electrons' coupling to vibrations and spins.", "at_the_fermi_level_per_ev_and_atom": 1.2}, "run_times": ["r²SCAN ground state and Kubo–Greenwood sums in our DFT code (98 atoms): 190 s on 16 vCPUs (AMD EPYC)."]}